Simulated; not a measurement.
{"material": "amorphous SiO₂/largely crystalline HfO₂ with an oxide layer of 75% Be and 25% Ta", "family": "dipole layers between amorphous silica and largely crystalline hafnia", "design": {"dopant": "Be", "codopant": "Ta", "share": 25}, "added_cations_1e14_per_cm2": {"Be": 5.44, "Ta": 1.81}, "method": "Learned potentials made this structure. NEP89 quenched the two films, and PET-MAD relaxed them, and then, with every mass set to 25 u, melted the middle of the stack at 5000 K, held it at 3200 K for 4.5 ps, cooled it to 1400 K in 9 ps and then to 100 K, and relaxed it. r²SCAN at 500 eV (PAW, Γ point, dipole correction) then relaxed it for up to 12 steps, towards 0.12 eV/Å. Atoms tagged 0 stayed where the potentials put them, and those tagged 2 moved as one body. The undoped stacks' and crystalline oxides' values were calculated beforehand in the DFT code, with the same PAW files. A threshold shift is the vacuum step of a blank, which is the same stack with a layer of HfO₂, less this stack's.", "check_against_measurements": "This method missed its check: for six elements, differences between mean shifts were 0.32 V off, where 0.25 was allowed and predicting no change gives 0.44. That supports a large change's direction, and not its size. The other quantities are unchecked. No measured shift was compared for Be.", "limits": "There is no silicon channel, gate metal or fixed charge, and the layer was put at the interface by hand. The potentials have no explicit long-range electrostatics. PET-MAD's energies favour large dipoles more than r²SCAN's do, so it probably exaggerates differences between layers. The slab's free faces can set its gap. The melt's height is fixed by an assumed volume for each oxide, which the added thickness mostly repeats.", "note": "This is one small glass. Its step scatters from glass to glass by 0.6 to 1.2 V, depending on the layer, so only the mean of many is a prediction. A state's shares are as the DFT code divides it among the atoms, and another division would give other shares.", "zero_of_the_shifts": "The blank only adds HfO₂ to HfO₂, which should shift nothing, yet its vacuum step lies 0.26 ± 0.05 V from that of the stack with no layer, for an unknown cause. So the zero of these shifts is unsure by about that much, and those from the blank were mostly more negative than the measured ones.", "threshold_shift_of_all_cells_V": {"mean": 0.172, "standard_error": 0.075, "cells": 128, "mean_from_the_stack_with_no_layer": 0.437}, "r2SCAN": {"vacuum_step_hafnia_less_silica_eV": -2.145, "slab_gap_eV": 3.663, "highest_filled_state_shares": {"O": 0.94, "Si": 0.02, "Hf": 0.03, "Be": 0.02, "Ta": 0.0}, "lowest_empty_state_shares": {"O": 0.36, "Si": 0.0, "Hf": 0.22, "Be": 0.01, "Ta": 0.41}, "threshold_shift_V": 0.683, "largest_force_left_eV_per_angstrom": 0.111, "dopants": {"Be": {"effective_coordination_number": 3.46, "oxygen_bond_angstrom": 1.593, "share_of_its_oxygens_on_Si": 0.37, "share_of_its_oxygens_on_Hf": 0.68}, "Ta": {"effective_coordination_number": 4.9, "oxygen_bond_angstrom": 1.941, "share_of_its_oxygens_on_Si": 0.18, "share_of_its_oxygens_on_Hf": 0.73}}, "Si_O_Si_bridges": 43, "oxygens_on_one_Si": 10, "O_O_bonds": 0}, "structure_from_the_learned_potentials": {"cell_angstrom": [10.5, 10.5, 28.0], "elements": "O Si O O O O O O O O O O O Si Si Si O O Si Si O O O O Si Si O Si Si O Si O Si O O O O Si O Si Si O O O Si O O O O O Si O O O O O O O Si O Si O Si O O Si Si Si Si O O O Hf O O Hf Hf O O O O O O O O O O O O Hf O O O Hf O Hf O O O O O O Hf O Hf O O Hf Hf Hf O O Hf O O O Hf Hf O O O O Hf O Hf Hf O Hf O Hf O Hf O O Hf Hf O O O Hf O O O Hf O Be Be O Be O O Be O O O O Ta Be O O Ta O Be", "tags": "0110011100010000110011011111000110010011100000101001011000011110001100111112112222211121222111121121222111221121222211221121212211222112221112121111111111111111111", "positions_angstrom": [[9.02, 7.674, 6.007], [6.003, 7.404, 14.298], [2.74, 7.197, 10.851], [6.569, 7.898, 8.617], [5.704, 0.952, 7.659], [2.11, 0.142, 14.43], [6.358, 6.599, 12.93], [2.551, 1.412, 10.055], [7.184, 9.766, 6.069], [5.627, 4.313, 5.441], [6.888, 3.154, 7.326], [1.816, 2.02, 12.628], [9.786, 10.264, 5.967], [10.114, 6.482, 6.345], [3.222, 9.884, 6.287], [6.782, 3.162, 5.697], [5.392, 8.863, 13.775], [5.309, 0.948, 14.908], [4.653, 4.762, 6.707], [9.652, 3.538, 5.982], [5.64, 6.168, 10.338], [0.324, 7.451, 10.16], [3.261, 10.345, 7.839], [5.778, 2.789, 9.682], [5.527, 5.679, 11.881], [1.817, 7.825, 9.675], [1.898, 9.441, 9.675], [9.686, 7.578, 11.296], [9.175, 4.836, 8.603], [6.327, 1.685, 5.207], [5.993, 0.391, 6.135], [7.088, 10.201, 9.971], [9.239, 9.88, 13.245], [0.166, 2.249, 5.84], [3.303, 5.57, 6.282], [9.977, 3.464, 12.498], [5.41, 5.811, 7.672], [2.508, 6.942, 6.699], [6.24, 1.466, 11.83], [5.597, 2.822, 11.286], [7.697, 8.859, 9.3], [2.224, 7.022, 8.292], [3.272, 8.268, 6.207], [9.987, 6.098, 7.937], [8.67, 9.215, 6.498], [1.891, 0.118, 5.666], [8.346, 7.966, 10.483], [4.352, 3.371, 7.543], [8.716, 1.59, 10.999], [10.084, 5.055, 5.535], [0.534, 0.724, 6.369], [9.936, 4.44, 9.991], [1.067, 7.062, 5.988], [3.71, 0.255, 12.307], [6.174, 4.181, 11.921], [8.748, 9.251, 8.119], [8.274, 3.358, 5.126], [9.363, 3.619, 7.565], [5.638, 2.512, 8.132], [4.022, 2.797, 11.65], [7.503, 0.596, 11.273], [3.969, 5.586, 12.38], [10.317, 4.722, 11.545], [4.597, 10.316, 5.567], [0.81, 0.624, 7.999], [6.348, 6.304, 8.872], [2.997, 1.552, 11.626], [2.489, 6.251, 12.139], [2.168, 0.381, 8.889], [7.698, 5.417, 8.867], [8.907, 8.452, 17.281], [9.568, 6.099, 11.982], [9.445, 3.729, 15.512], [10.133, 0.749, 13.039], [0.245, 8.866, 19.175], [1.991, 0.791, 22.442], [1.749, 3.621, 13.988], [8.543, 5.131, 16.674], [3.74, 7.19, 22.874], [3.74, 9.996, 22.814], [7.238, 9.998, 22.822], [7.241, 1.94, 22.872], [3.74, 4.747, 22.819], [0.055, 6.011, 18.437], [7.322, 3.44, 19.18], [7.432, 5.975, 18.887], [8.98, 4.794, 20.866], [10.37, 0.879, 18.772], [8.989, 7.515, 21.058], [8.989, 0.793, 22.444], [5.488, 10.042, 20.86], [4.798, 6.71, 15.099], [2.007, 1.733, 17.901], [5.436, 10.1, 18.645], [0.535, 2.376, 14.819], [1.99, 6.041, 22.446], [5.406, 3.44, 17.025], [5.248, 6.223, 17.66], [8.979, 10.042, 20.86], [7.82, 10.086, 12.494], [7.238, 4.749, 22.827], [5.489, 4.793, 20.865], [5.491, 0.792, 22.446], [4.628, 1.135, 17.612], [5.735, 4.638, 18.736], [3.601, 9.443, 19.126], [3.74, 1.938, 22.872], [0.241, 3.378, 21.346], [1.883, 5.181, 18.842], [0.505, 7.609, 17.227], [1.988, 4.789, 20.864], [1.975, 6.942, 15.97], [3.742, 8.627, 21.343], [1.991, 2.263, 21.054], [5.49, 7.514, 21.061], [1.987, 10.038, 20.859], [3.807, 7.394, 16.675], [9.022, 4.567, 18.557], [0.238, 9.997, 22.812], [0.241, 7.19, 22.872], [7.315, 0.576, 17.785], [2.573, 6.952, 18.352], [0.241, 8.626, 21.342], [9.007, 9.6, 14.781], [7.24, 3.383, 21.349], [8.912, 9.991, 18.676], [7.242, 7.191, 22.874], [3.741, 3.378, 21.346], [0.508, 4.964, 14.737], [6.449, 1.79, 16.359], [0.242, 1.938, 22.871], [8.989, 6.044, 22.449], [5.492, 2.265, 21.06], [7.19, 8.848, 19.214], [7.078, 7.367, 17.5], [5.491, 6.042, 22.45], [8.99, 2.266, 21.058], [0.239, 4.748, 22.817], [9.805, 3.003, 17.278], [1.732, 10.349, 18.762], [3.793, 3.822, 19.128], [1.99, 7.512, 21.056], [0.374, 3.58, 19.291], [7.24, 8.632, 21.346], [1.36, 9.511, 16.971], [2.104, 9.773, 15.663], [8.878, 8.224, 15.418], [5.517, 8.685, 17.273], [0.361, 2.312, 18.243], [3.207, 2.884, 15.266], [7.29, 7.533, 15.344], [0.972, 6.607, 14.71], [7.795, 2.639, 15.264], [2.288, 4.316, 17.139], [1.841, 6.92, 13.41], [10.186, 7.358, 15.42], [4.169, 10.239, 14.109], [9.635, 1.982, 12.122], [9.994, 8.664, 12.442], [3.554, 9.214, 15.662], [3.437, 2.825, 17.122], [1.481, 4.897, 11.859], [0.979, 1.11, 13.822]]}, "structure_after_r2SCAN": {"cell_angstrom": [10.5, 10.5, 28.0], "elements": "O Si O O O O O O O O O O O Si Si Si O O Si Si O O O O Si Si O Si Si O Si O Si O O O O Si O Si Si O O O Si O O O O O Si O O O O O O O Si O Si O Si O O Si Si Si Si O O O Hf O O Hf Hf O O O O O O O O O O O O Hf O O O Hf O Hf O O O O O O Hf O Hf O O Hf Hf Hf O O Hf O O O Hf Hf O O O O Hf O Hf Hf O Hf O Hf O Hf O O Hf Hf O O O Hf O O O Hf O Be Be O Be O O Be O O O O Ta Be O O Ta O Be", "tags": "0110011100010000110011011111000110010011100000101001011000011110001100111112112222211121222111121121222111221121222211221121212211222112221112121111111111111111111", "positions_angstrom": [[9.02, 7.674, 6.007], [6.034, 7.409, 14.134], [2.834, 7.197, 10.783], [6.569, 7.898, 8.617], [5.704, 0.952, 7.659], [2.146, 0.144, 14.242], [6.427, 6.557, 12.816], [2.588, 1.484, 9.961], [7.184, 9.766, 6.069], [5.627, 4.313, 5.441], [6.888, 3.154, 7.326], [1.794, 2.032, 12.482], [9.786, 10.264, 5.967], [10.114, 6.482, 6.345], [3.222, 9.884, 6.287], [6.782, 3.162, 5.697], [5.411, 8.83, 13.553], [5.345, 0.888, 14.728], [4.653, 4.762, 6.707], [9.652, 3.538, 5.982], [5.617, 6.12, 10.306], [0.378, 7.444, 10.164], [3.261, 10.345, 7.839], [5.773, 2.771, 9.681], [5.545, 5.624, 11.836], [1.857, 7.841, 9.662], [1.913, 9.46, 9.699], [9.721, 7.587, 11.272], [9.175, 4.836, 8.603], [6.327, 1.685, 5.207], [5.993, 0.391, 6.135], [7.08, 10.198, 9.941], [9.279, 9.909, 13.172], [0.166, 2.249, 5.84], [3.303, 5.57, 6.282], [9.958, 3.485, 12.479], [5.41, 5.811, 7.672], [2.508, 6.942, 6.699], [6.236, 1.434, 11.815], [5.61, 2.798, 11.279], [7.7, 8.855, 9.292], [2.224, 7.022, 8.292], [3.272, 8.268, 6.207], [9.987, 6.098, 7.937], [8.67, 9.215, 6.498], [1.891, 0.118, 5.666], [8.38, 7.967, 10.461], [4.352, 3.371, 7.543], [8.692, 1.627, 10.943], [10.084, 5.055, 5.535], [0.534, 0.724, 6.369], [9.94, 4.425, 9.977], [1.067, 7.062, 5.988], [3.704, 0.241, 12.117], [6.215, 4.143, 11.913], [8.748, 9.251, 8.119], [8.274, 3.358, 5.126], [9.363, 3.619, 7.565], [5.638, 2.512, 8.132], [4.037, 2.816, 11.652], [7.507, 0.6, 11.226], [3.987, 5.545, 12.34], [10.329, 4.734, 11.514], [4.597, 10.316, 5.567], [0.81, 0.624, 7.999], [6.348, 6.304, 8.872], [3.012, 1.577, 11.528], [2.53, 6.236, 12.04], [2.168, 0.381, 8.889], [7.698, 5.417, 8.867], [8.929, 8.43, 17.076], [9.592, 6.11, 11.956], [9.463, 3.704, 15.228], [10.154, 0.776, 12.936], [0.265, 8.875, 18.926], [2.006, 0.808, 22.178], [1.815, 3.629, 13.84], [8.545, 5.097, 16.399], [3.755, 7.207, 22.61], [3.755, 10.014, 22.55], [7.254, 10.016, 22.558], [7.256, 1.957, 22.608], [3.755, 4.764, 22.556], [0.077, 5.983, 18.182], [7.344, 3.429, 18.927], [7.461, 5.954, 18.628], [8.995, 4.811, 20.602], [10.391, 0.88, 18.513], [9.004, 7.532, 20.794], [9.004, 0.81, 22.18], [5.504, 10.059, 20.597], [4.841, 6.698, 14.936], [2.037, 1.73, 17.642], [5.46, 10.106, 18.397], [0.616, 2.381, 14.689], [2.005, 6.059, 22.182], [5.455, 3.442, 16.77], [5.269, 6.234, 17.462], [8.994, 10.06, 20.596], [7.858, 10.086, 12.43], [7.253, 4.766, 22.564], [5.504, 4.81, 20.601], [5.506, 0.809, 22.182], [4.674, 1.15, 17.403], [5.762, 4.626, 18.477], [3.62, 9.436, 18.867], [3.755, 1.955, 22.608], [0.256, 3.395, 21.082], [1.908, 5.144, 18.569], [0.515, 7.602, 17.012], [2.003, 4.806, 20.6], [1.984, 6.922, 15.789], [3.757, 8.644, 21.079], [2.006, 2.28, 20.791], [5.505, 7.532, 20.797], [2.002, 10.055, 20.595], [3.821, 7.386, 16.487], [9.046, 4.549, 18.267], [0.253, 10.014, 22.548], [0.256, 7.207, 22.608], [7.35, 0.564, 17.531], [2.608, 6.918, 18.168], [0.256, 8.644, 21.078], [9.057, 9.654, 14.714], [7.255, 3.4, 21.085], [8.933, 10.002, 18.421], [7.257, 7.208, 22.611], [3.756, 3.396, 21.082], [0.552, 4.958, 14.566], [6.499, 1.785, 16.111], [0.257, 1.955, 22.607], [9.004, 6.061, 22.185], [5.508, 2.282, 20.796], [7.208, 8.853, 18.966], [7.085, 7.376, 17.29], [5.506, 6.06, 22.186], [9.005, 2.284, 20.794], [0.254, 4.765, 22.553], [9.807, 2.984, 17.012], [1.753, 10.356, 18.496], [3.817, 3.8, 18.873], [2.005, 7.529, 20.793], [0.397, 3.557, 19.023], [7.255, 8.649, 21.082], [1.386, 9.497, 16.734], [2.131, 9.731, 15.432], [8.904, 8.242, 15.268], [5.527, 8.688, 17.042], [0.365, 2.299, 17.971], [3.317, 2.852, 15.022], [7.32, 7.579, 15.157], [0.971, 6.584, 14.541], [7.824, 2.589, 14.978], [2.357, 4.314, 16.855], [1.838, 6.94, 13.262], [10.184, 7.344, 15.214], [4.197, 10.208, 13.906], [9.631, 2.005, 12.054], [10.037, 8.683, 12.401], [3.566, 9.158, 15.431], [3.492, 2.806, 16.88], [1.505, 4.885, 11.765], [1.018, 1.131, 13.687]]}, "run_times": ["melt and quench of 2 cells with the learned potential PET-MAD, 64 runs (163 atoms): 3,108 to 7,064 s each on 4 vCPUs (AMD EPYC).", "r²SCAN relaxation, 128 runs (163 atoms): 104 to 1,560 s each on 16 vCPUs (AMD EPYC, Intel Xeon).", "HSE06 single point, 4 runs (163 atoms): 369 to 661 s each on 16 vCPUs (AMD EPYC, Intel Xeon)."]}